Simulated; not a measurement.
{"formula": "ZrW2O8", "space_group": "C2/m", "property": "lattice thermal conductivity", "of": {"temperature_K": 600}, "method": {"name": "the phonons' Boltzmann equation with three-phonon, four-phonon and isotope scattering, and wave-like tunnelling between branches, on forces from r²SCAN+rVV10", "program": "The DFT code, phono3py 4.13 and FourPhonon 1.3, with our own scripts for the force constants", "known_error": "In our tests near 300 K, some in PBEsol, crystals that were too anharmonic for this method or had imaginary modes came out at 0.3 to 4 times the measured value."}, "notes": ["The crystal is taken as perfectly ordered, and any mixing of its elements on one kind of site, as in a solid solution, would usually lower the conductivity, and greatly if their masses differ widely.", "An element's sites are numbered in the order in which the structure lists them.", "Wavevectors q are in the reciprocal axes of the conventional cell.", "The values leave out spin–orbit coupling.", "The remaining notes are on the crystal's structure and ground state.", "In a wide-gap oxide of Ti, V, Nb, Ta, Mo or W, the gap in r²SCAN+rVV10 is typically 0 to 15% below the measured edge of absorption, by our tests."], "caution": "Some of these results are doubtful; see the notes after them.", "values": {"conductivity_W_per_m_K": null}, "structure": {"cell": {"a": 9.523, "b": 6.073, "c": 5.46, "beta": 95.55}, "sites": [["Zr", "2a", 0, 0, 0], ["W", "4i", 0.3552, 0, 0.3163], ["O", "4i", 0.1661, 0, 0.2845], ["O", "4i", 0.3981, 0, 0.6372], ["O", "8j", 0.1081, 0.2425, 0.8289]], "relaxed_in": "r²SCAN+rVV10", "starting_structure": "a guess, made by putting other elements into another crystal's structure, and relaxing or resizing it with learned potentials"}, "ground_state": {"method": "r²SCAN+rVV10", "program": "dft", "energy_above_hull_meV_per_atom": 63, "magnetic_order": "none"}, "notes_on_the_results": {"notes": ["The conductivity isn't settled, since at 600 K the calculated widths of its phonons are on average 8.5% of their frequencies, and we trust this perturbation theory only up to 8%. The fitted force constants give no imaginary phonon.", "The solution itself came to 1.85 W/(m K), as a mean over directions. That and the figures below may be far off, and count as no values. In our tests, crystals that were too anharmonic mostly came out at 0.4 to 0.9 times their measured conductivities, but CuI at 4 times. The force constants were fitted to the forces in 128 randomly displaced supercells, with Born charges found by perturbation theory with r²SCAN.", "By direction, the solution came to 2.09 W/(m K) along a, 2.16 along b and 1.24 along c, and its principal values are 1.17, 2.16 and 2.23. The lowest lies 15° from c.", "The heat capacity is 2.63 MJ/(m³ K). In displacements as large as classical thermal motion's, the cubic forces are 20% of the harmonic ones. The strongest bonds set that figure, which says little of a loosely held atom. Over all the modes, most of which carry little heat, the phonons' widths are on average 8.5% of their frequencies. Four-phonon collisions make 23% of the scattering of those that carry the heat.", "Half of the heat is carried by phonons below 48 cm⁻¹, and nine tenths below 233, in a spectrum that reaches 1012 and whose widest gap runs from 459 to 731. Half is carried by free paths of over 5.9 nm, in modes that hold 1.8% of the heat capacity. Half is carried by phonons that are faster than 2.3 km/s, and half by those that live longer than 2.7 ps. These medians follow whichever modes still carry the heat, so more scattering can raise them.", "By frequency, in steps of 50 cm⁻¹ from zero, the shares of the heat are 52, 26, 6, 4, 2, 2, 2 and 1%, with 4% above 400. By branch, counted from the lowest at each wavevector, the first 6 carry 27, 28, 21, 3, 3 and 1%, and the other 27 together 17%.", "These are the 8 modes with the largest shares of the heat on this mesh of 810 wavevectors, each with its number of equivalent wavevectors, its frequency, speed and lifetime, and their joint share: branch 2 at q = (1/5, 0, 0), ×2, 17 cm⁻¹, 2.4 km/s, 39 ps, 2.3%; branch 2 at q = (0, 1/9, 0), ×2, 17 cm⁻¹, 2.9 km/s, 28 ps, 2.0%; branch 3 at q = (0, 1/9, 0), ×2, 31 cm⁻¹, 4.7 km/s, 11 ps, 2.0%; branch 2 at q = (0, 0, 1/9), ×2, 14 cm⁻¹, 2.3 km/s, 34 ps, 1.8%; branch 3 at q = (0, 1/9, 1/9), ×4, 36 cm⁻¹, 4.4 km/s, 5.4 ps, 1.6%; branch 3 at q = (1/5, 0, −1/9), ×2, 29 cm⁻¹, 3.2 km/s, 18 ps, 1.6%; branch 1 at q = (1/5, 1/9, 0), ×4, 19 cm⁻¹, 2.2 km/s, 18 ps, 1.4%; branch 2 at q = (0, 1/9, 1/9), ×4, 25 cm⁻¹, 3.9 km/s, 5.5 ps, 1.3%. The modes nearest Γ also stand for the longer waves that the mesh misses, so their shares, and those of the lowest frequencies, depend on the mesh. The four-phonon rates are sampled at random, so the lifetime and share of a mode that is scattered mostly that way can be far off.", "It would be 24% higher without four-phonon scattering, the same with one isotope of each element, and 1% lower by relaxation times, which treat every collision as resisting the flow. Tunnelling between modes gives 31% of it, or 0.57 W/(m K), which is left out of the shares of the heat above. Our own correction for the longest sound waves, which phono3py's mesh samples poorly, gives 7% of the conductivity. In grains of 100 nm, whose walls scatter every phonon, it is 1.69 W/(m K), or 91% as much. That includes 0.57 W/(m K) of tunnelling, which was calculated again with the walls' scattering added to the modes' widths. Of the heat in those grains, tunnelling aside, half is carried below 53 cm⁻¹ and nine tenths below 259, and the lowest three branches carry 72%. With tunnelling, the conductivity within such a grain is 1.90 W/(m K) along a, 1.96 along b and 1.14 along c. Tunnelling isn't calculated again for the mean values without four-phonon scattering and with one isotope of each element, but is held at 0.57 W/(m K).", "By the fitted force constants, the lowest optical mode at Γ is 70 cm⁻¹, with 70% of its kinetic energy on O (62% on O3) and 30% on W; and the lowest mode of the waves that double the cell, at q = (1/2, 1/2, 1/2), is 33 cm⁻¹, with 60% of its kinetic energy on W, 24% on O (12% on O3) and 16% on Zr. Under 40 cm⁻¹ the fit can be off by tens of cm⁻¹, and can hide a weak instability. A mode can be low because its atoms are heavy, so these shares needn't show which atom is held most loosely.", "At 600 K its phonons are strongly damped. Heat then also shifts their frequencies, which is left out, and can change the value by a third or more.", "A separate calculation of its harmonic spectrum, by frozen waves, found no imaginary mode at its own wavevectors.", "The remaining notes are on the crystal's structure and ground state.", "The crystal's relaxation moved far from the starting structure.", "The crystal's strongest bonds, judged by their lengths, formed layers before its relaxation, and now form a three-dimensional network."]}, "run_times": {"this_property": ["Drawing of randomly displaced supercells: 1 s on 4 vCPUs (Intel Xeon).", "r²SCAN+rVV10 single point, 30 runs: from 8 s (33 atoms, 6 k-points) to 25 s (55 atoms, 3 k-points) on 4 vCPUs, summing to 7.5 min.", "r²SCAN+rVV10 single point, 102 runs: from 5 s (55 atoms, 6 k-points) to 13 s (55 atoms, 9 k-points) on 16 vCPUs, summing to 14 min.", "r²SCAN DFPT permittivity and Born charges with their ground state (11 atoms, 64 k-points, further k-points of its own for the field's response): 10 s on 16 vCPUs (AMD EPYC).", "phono3py and FourPhonon, phonon Boltzmann transport with three-phonon scattering and randomly sampled four-phonon processes, after a fit of force constants to given forces (11 atoms, 810 three-phonon q-points): 5.3 min on 16 vCPUs (AMD EPYC).", "Together these used 5.7 vCPU-hours."]}}